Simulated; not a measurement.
{"formula": "Eu4CmS5", "space_group": "I4/mmm", "property": "band gap", "method": {"name": "HSE06, without phonons or spin–orbit coupling", "program": "dft", "known_error": "In our tests HSE06 left no gap in two magnets that are measured to have one of about 1 eV or more."}, "notes": ["The calculation keeps the crystal's symmetry, so it could miss a gap that needs orbitals or charges to order, or atoms to pair.", "The remaining notes are on the crystal's structure and ground state.", "Nearly all the compounds of Cm from which the hull is built are copies of like elements' compounds, so a missing competing phase is likelier than usual.", "r²SCAN puts Eu's filled 4f levels too high, which narrows the gap of a compound of divalent Eu or closes it, and its volume can be 5% too small.", "r²SCAN can choose the wrong magnetic order in a metal."], "caution": "The crystal's structure or ground state is in some doubt; see the notes after the results.", "values": {"band_gap_eV": 0.0}, "structure": {"cell": {"a": 4.11, "c": 29.066}, "sites": [["Eu", "4e", 0, 0, 0.1995], ["Eu", "4e", 0, 0, 0.4004], ["Cm", "2a", 0, 0, 0], ["S", "2b", 0, 0, 0.5], ["S", "4e", 0, 0, 0.0975], ["S", "4e", 0, 0, 0.3003]], "relaxed_in": "r²SCAN", "starting_structure": "a guess, made by putting other elements into another crystal's structure, with its cell estimated from like compounds, by learned potentials and a fit to DFT's volumes"}, "ground_state": {"method": "r²SCAN", "program": "dft", "energy_above_hull_meV_per_atom": 12, "band_gap_eV": 0.0, "band_gap_with_spin_orbit_eV": 0.0, "magnetic_order": "ferrimagnetic", "kind_of_order_is_decided_in_this_method": false}, "notes_on_the_results": {"notes": ["Neither spin has a gap at the Fermi level in HSE06.", "The remaining notes are on the crystal's structure and ground state.", "The magnetic order is undecided, since the lowest states are too close to rank with confidence.", "Spin–orbit coupling takes the ground state's density of states at the Fermi level from 0.25 to 0.37 per eV per atom."]}, "run_times": {"this_property": ["HSE06 single point with band energies, 2 runs (10 atoms, 81 k-points, bands at 8 k-points, spin-polarised): 4.5 to 5.2 min each on 16 vCPUs (AMD EPYC).", "PBEsol+U single point, 3 runs (10 atoms, 25 k-points, spin-polarised): 9 to 11 s each on 4 vCPUs (AMD EPYC), summing to 31 s.", "PBEsol+U search for the lowest filling of the orbitals (10 atoms, 25 k-points, spin-polarised, light settings): 7 s on 4 vCPUs (AMD EPYC).", "Together these used 2.6 vCPU-hours."]}}